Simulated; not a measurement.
{"formula": "LaRh6SiSb3", "space_group": "P-6m2", "property": "optical response and colour of a metal", "method": {"name": "r²SCAN", "program": "dft", "known_error": "In our tests on 21 metals, its reflectance near 633 nm missed the measured one by 4 percentage points in the median, but by 19 to 28 in copper, TiN and AuAl₂, and in an earlier test by 38 in VN."}, "notes": ["The spectrum is that of independent particles, without local fields or spin–orbit coupling. The free electrons' damping isn't calculated, but taken as 0.1 eV. The transitions between bands are smeared by 0.1 eV, and their lifetimes, which would smooth peaks and dips, are left out.", "A reflectance is a flat surface's at normal incidence, and the colour is that of its mirror reflection in daylight. They and ε are means over polarisations. The film is free-standing and has that mean ε, and the sunlight is AM1.5G. The sphere is far smaller than the wavelength, and a value for a range is a mean over photon energy.", "r²SCAN misplaces the f levels of La, so the transitions from or to them are unreliable.", "The lowest plasmon is taken as the first energy at which ε₁ rises through zero with an ε₂ under 2, or under 5 if that zero is sharp. The strongest peak of energy loss can lie far higher. Over 8 eV ε₁ often grazes zero, so the plasmon can be many eV wide, and another zero could have counted. Its energy hasn't been tested against measurement."], "values": {"unscreened_plasma_energy_of_free_electrons_eV": 3.26, "least_unscreened_plasma_energy_over_polarisations_eV": 3.16, "polarisation_of_plasmon_and_onset": "none, as they are those of the mean ε", "lowest_plasmon_eV": 16.67, "interband_onset_eV": null, "reflectance_percent": {"450 nm": 52, "550 nm": 54, "633 nm": 51, "650 nm": 51}, "permittivity_at_633_nm": {"ε1": 8.2, "ε2": 22}, "interband_ε2": {"0.5 eV": 31, "0.75 eV": 26, "1 eV": 20, "1.25 eV": 20, "1.5 eV": 24, "2 eV": 22, "3 eV": 13, "5 eV": 9.0}, "colour_CIELAB": {"L*": 78, "a*": -3, "b*": 1, "C*": 4}, "sunlight_absorbed_by_an_opaque_piece_percent": 47, "daylight_through_a_10_nm_film_percent": 19, "width_of_hyperbolic_range_eV": 0.0, "absorption_of_a_small_sphere_in_water_um2_per_um3": {"400 to 700 nm": 13, "700 to 1350 nm": 4.7}, "mean_interband_ε2_from_800_to_2500_nm": 23}, "structure": {"cell": {"a": 7.443, "c": 4}, "sites": [["La", "1a", 0, 0, 0], ["Rh", "3j", 0.5241, 0.4759, 0], ["Rh", "3k", 0.2095, 0.7905, 0.5], ["Si", "1c", "1/3", "2/3", 0], ["Sb", "3k", 0.807, 0.193, 0.5]], "relaxed_in": "r²SCAN", "starting_structure": "a calculated one from the Open Quantum Materials Database"}, "ground_state": {"method": "r²SCAN", "program": "dft", "energy_above_hull_meV_per_atom": 7, "magnetic_order": "none"}, "notes_on_the_results": {"notes": ["The free electrons' plasma energy is 3.26 eV (3.3 across c and 3.2 along c). The mean ε₁ first rises through zero at 0.80 eV, but with an ε₂ of 27 that is too damped to count as a plasmon. The lowest zero that is sharp, or has little loss, is the plasmon at 16.67 eV.", "The mean ε₂ of the transitions between bands is already over 1 at 0.3 eV, the lowest energy that is looked at, so no onset is given. A clear window, in which it stays under 1 just above the plasmon, is looked for only where the plasmon lies under 5 eV.", "At 633 nm, depending on the polarisation, it reflects 50% across c and 53% along c, a contrast of 3 points.", "The absorption of a small sphere of it in water has no strong, clear peak between 0.5 and 5 eV, but rises to 50 μm² per μm³ by 5 eV. The sphere's plasmon needs ε₁ near −3.5 and a small ε₂.", "From 4.25 eV to 4.89 eV, ε₁ is negative for one polarisation and positive for another, and that is the widest of several such stretches. But to count as hyperbolic it has to be larger in size than ε₂ in both, and no such range is 0.05 eV wide. Within that stretch it comes nearest at 4.32 eV, where ε is 0.76 + 9.6i across c and −0.71 + 11i along c."]}, "run_times": {"this_property": ["r²SCAN single point with independent-particle optics (11 atoms, 396 k-points, 182 bands, k·p interpolation between the k-points): 2.9 min on 4 vCPUs (AMD EPYC)."]}}